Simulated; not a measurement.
{"material": "amorphous SiO₂/largely crystalline HfO₂ with an oxide layer of 50% B and 50% La", "family": "dipole layers between amorphous silica and largely crystalline hafnia", "design": {"dopant": "B", "codopant": "La", "share": 50}, "added_cations_1e14_per_cm2": {"B": 3.63, "La": 3.63}, "method": "Learned potentials made this structure. NEP89 quenched the two films, and PET-MAD relaxed them, and then, with every mass set to 25 u, melted the middle of the stack at 5000 K, held it at 3200 K for 4.5 ps, cooled it to 1400 K in 9 ps and then to 100 K, and relaxed it. r²SCAN at 500 eV (PAW, Γ point, dipole correction) then relaxed it for up to 12 steps, towards 0.12 eV/Å. Atoms tagged 0 stayed where the potentials put them, and those tagged 2 moved as one body. The undoped stacks' and crystalline oxides' values were calculated beforehand in the DFT code, with the same PAW files. A threshold shift is the vacuum step of a blank, which is the same stack with a layer of HfO₂, less this stack's.", "check_against_measurements": "This method missed its check: for six elements, differences between mean shifts were 0.32 V off, where 0.25 was allowed and predicting no change gives 0.44. That supports a large change's direction, and not its size. The other quantities are unchecked.", "limits": "There is no silicon channel, gate metal or fixed charge, and the layer was put at the interface by hand. The potentials have no explicit long-range electrostatics. PET-MAD's energies favour large dipoles more than r²SCAN's do, so it probably exaggerates differences between layers. The slab's free faces can set its gap. The melt's height is fixed by an assumed volume for each oxide, which the added thickness mostly repeats.", "note": "This is one small glass. Its step scatters from glass to glass by 0.6 to 1.2 V, depending on the layer, so only the mean of many is a prediction. A state's shares are as the DFT code divides it among the atoms, and another division would give other shares.", "zero_of_the_shifts": "The blank only adds HfO₂ to HfO₂, which should shift nothing, yet its vacuum step lies 0.26 ± 0.05 V from that of the stack with no layer, for an unknown cause. So the zero of these shifts is unsure by about that much, and those from the blank were mostly more negative than the measured ones.", "threshold_shift_of_all_cells_V": {"mean": -0.439, "standard_error": 0.071, "cells": 127, "mean_from_the_stack_with_no_layer": -0.179}, "r2SCAN": {"vacuum_step_hafnia_less_silica_eV": -0.305, "slab_gap_eV": 4.026, "highest_filled_state_shares": {"O": 0.95, "Si": 0.0, "Hf": 0.04, "La": 0.0, "B": 0.0}, "lowest_empty_state_shares": {"O": 0.57, "Si": 0.36, "Hf": 0.0, "La": 0.07, "B": 0.0}, "threshold_shift_V": -1.339, "largest_force_left_eV_per_angstrom": 0.112, "dopants": {"B": {"effective_coordination_number": 3.15, "oxygen_bond_angstrom": 1.399, "share_of_its_oxygens_on_Si": 0.08, "share_of_its_oxygens_on_Hf": 0.92}, "La": {"effective_coordination_number": 5.66, "oxygen_bond_angstrom": 2.474, "share_of_its_oxygens_on_Si": 0.3, "share_of_its_oxygens_on_Hf": 0.8}}, "Si_O_Si_bridges": 42, "oxygens_on_one_Si": 11, "O_O_bonds": 0}, "structure_from_the_learned_potentials": {"cell_angstrom": [10.5, 10.5, 29.0], "elements": "O Si Si O O Si Si O O Si O O Si O O O O O Si O O O O O O O O O Si O O Si O O O Si Si O O O Si O O O Si O O Si O O Si Si Si O Si O O O O Si O O Si Si Si O Si Si O O O O O O Hf O Hf Hf O O O O Hf Hf O Hf O O O O O O Hf Hf O O Hf Hf O O Hf O O Hf Hf O O O O Hf Hf O O Hf O O Hf O O O O O Hf O O Hf O Hf O Hf O O O O Hf O O O Hf O O O O Hf O La La O O B B O La B O O O O O O O O B La", "tags": "01110100000101101000111101010101000000001111011110100011100101011101100111221122212122111222121122112212222111121121112212121211122222121122112111111111111111111111", "positions_angstrom": [[0.079, 10.281, 7.655], [9.851, 1.087, 11.599], [5.344, 6.567, 10.336], [1.073, 3.599, 9.794], [1.404, 2.57, 7.452], [7.116, 2.9, 9.045], [5.028, 10.358, 7.02], [2.867, 2.865, 5.341], [10.083, 4.404, 7.675], [9.795, 4.608, 6.064], [2.537, 8.238, 8.424], [7.772, 3.857, 10.056], [1.362, 2.436, 5.83], [6.503, 4.431, 15.105], [4.371, 0.808, 11.006], [9.0, 10.304, 5.496], [6.515, 7.372, 9.472], [5.268, 10.115, 8.599], [1.043, 3.939, 8.251], [8.203, 4.44, 5.712], [8.581, 9.177, 9.175], [4.316, 7.79, 10.728], [0.453, 2.216, 11.907], [0.731, 8.94, 10.108], [4.459, 1.349, 6.716], [0.433, 7.482, 12.308], [0.972, 0.906, 5.44], [2.862, 6.53, 12.444], [0.024, 10.211, 6.018], [0.982, 4.759, 12.113], [4.045, 9.175, 6.487], [3.984, 1.874, 12.216], [6.815, 3.069, 7.496], [0.403, 8.743, 5.497], [2.076, 5.134, 7.857], [9.358, 0.05, 8.708], [3.682, 5.298, 8.078], [0.218, 3.483, 5.303], [10.279, 6.094, 5.614], [7.656, 1.917, 5.377], [3.694, 7.936, 12.225], [7.299, 1.598, 15.166], [8.006, 7.909, 11.541], [5.214, 2.735, 12.843], [0.621, 7.326, 6.237], [4.423, 5.44, 9.537], [3.284, 1.045, 13.392], [5.551, 0.324, 10.031], [6.556, 9.8, 10.739], [2.228, 7.192, 6.026], [7.433, 5.733, 15.359], [4.264, 2.882, 6.187], [7.805, 0.562, 6.242], [8.265, 0.832, 7.787], [0.898, 8.945, 11.74], [6.306, 1.73, 9.695], [6.003, 5.912, 11.671], [6.435, 10.212, 6.237], [4.238, 3.925, 7.445], [1.404, 6.276, 11.775], [4.31, 6.599, 7.325], [1.393, 6.473, 10.132], [3.308, 7.849, 7.035], [1.402, 3.375, 11.354], [1.17, 7.734, 9.106], [9.643, 0.996, 9.979], [7.058, 3.302, 5.925], [7.453, 8.532, 10.177], [2.824, 4.406, 16.383], [5.545, 3.432, 5.308], [0.199, 7.421, 7.821], [8.58, 1.39, 12.523], [9.253, 6.969, 20.083], [6.889, 4.263, 19.304], [4.153, 3.784, 22.171], [0.271, 3.787, 23.646], [8.488, 5.462, 18.917], [10.154, 8.734, 19.596], [5.569, 5.539, 21.688], [3.039, 5.534, 21.883], [2.713, 0.283, 23.694], [10.444, 5.474, 17.901], [6.817, 2.033, 23.272], [5.099, 5.593, 19.419], [8.29, 5.534, 21.884], [6.818, 9.033, 23.272], [2.246, 1.891, 15.888], [0.403, 10.274, 14.788], [4.857, 4.706, 17.515], [7.962, 7.282, 23.695], [5.522, 3.787, 23.643], [5.566, 2.037, 21.686], [5.987, 2.49, 19.485], [1.568, 9.032, 23.273], [2.937, 2.961, 11.562], [1.75, 3.546, 19.555], [1.568, 5.533, 23.274], [4.154, 7.284, 22.173], [2.991, 5.678, 18.49], [2.279, 9.044, 16.201], [1.568, 2.033, 23.272], [0.272, 0.287, 23.645], [5.251, 1.584, 17.786], [9.405, 3.784, 22.171], [9.404, 7.286, 22.172], [0.271, 7.288, 23.648], [0.317, 2.038, 21.688], [9.618, 4.219, 19.996], [10.028, 0.31, 20.085], [0.246, 8.834, 16.24], [1.038, 5.397, 19.668], [3.04, 9.033, 21.884], [7.498, 1.33, 19.521], [2.53, 0.216, 15.045], [7.963, 0.283, 23.694], [0.253, 1.754, 18.116], [6.941, 7.737, 13.209], [4.452, 3.768, 20.114], [2.712, 7.281, 23.696], [3.039, 2.036, 21.882], [1.325, 7.454, 19.632], [8.289, 9.035, 21.883], [8.843, 0.379, 14.408], [2.714, 3.783, 23.697], [7.906, 6.011, 13.791], [9.403, 0.285, 22.17], [0.631, 9.5, 18.077], [8.92, 0.797, 18.284], [0.17, 6.837, 15.803], [4.153, 0.285, 22.171], [5.521, 0.288, 23.644], [0.319, 5.538, 21.689], [8.29, 2.035, 21.882], [5.521, 7.287, 23.647], [1.292, 1.645, 19.826], [0.318, 9.037, 21.687], [6.844, 7.223, 15.73], [8.302, 9.368, 18.865], [6.818, 5.533, 23.273], [5.568, 9.037, 21.689], [4.298, 7.298, 20.065], [2.819, 0.376, 19.768], [7.964, 3.783, 23.696], [7.248, 8.364, 17.487], [9.243, 7.519, 17.503], [3.034, 8.781, 18.73], [4.72, 2.924, 15.678], [10.445, 10.167, 12.178], [7.825, 9.286, 13.965], [3.484, 4.943, 17.427], [8.27, 2.293, 15.863], [5.654, 9.663, 17.587], [0.634, 3.385, 16.524], [9.831, 6.38, 16.803], [4.927, 8.177, 13.227], [8.266, 2.498, 17.202], [4.474, 0.414, 15.91], [9.461, 2.408, 15.129], [2.474, 9.08, 12.215], [8.644, 5.421, 16.466], [8.862, 10.095, 16.443], [6.748, 6.773, 18.605], [5.153, 0.353, 17.091], [7.101, 3.985, 12.534]]}, "structure_after_r2SCAN": {"cell_angstrom": [10.5, 10.5, 29.0], "elements": "O Si Si O O Si Si O O Si O O Si O O O O O Si O O O O O O O O O Si O O Si O O O Si Si O O O Si O O O Si O O Si O O Si Si Si O Si O O O O Si O O Si Si Si O Si Si O O O O O O Hf O Hf Hf O O O O Hf Hf O Hf O O O O O O Hf Hf O O Hf Hf O O Hf O O Hf Hf O O O O Hf Hf O O Hf O O Hf O O O O O Hf O O Hf O Hf O Hf O O O O Hf O O O Hf O O O O Hf O La La O O B B O La B O O O O O O O O B La", "tags": "01110100000101101000111101010101000000001111011110100011100101011101100111221122212122111222121122112212222111121121112212121211122222121122112111111111111111111111", "positions_angstrom": [[0.079, 10.281, 7.655], [9.801, 1.117, 11.555], [5.279, 6.622, 10.329], [0.917, 3.629, 9.786], [1.404, 2.57, 7.452], [7.045, 2.941, 9.062], [5.028, 10.358, 7.02], [2.867, 2.865, 5.341], [10.083, 4.404, 7.675], [9.795, 4.608, 6.064], [2.537, 8.238, 8.424], [7.665, 3.917, 10.074], [1.362, 2.436, 5.83], [6.183, 4.495, 14.943], [4.303, 0.782, 10.958], [9.0, 10.304, 5.496], [6.442, 7.422, 9.456], [5.268, 10.115, 8.599], [1.043, 3.939, 8.251], [8.203, 4.44, 5.712], [8.562, 9.191, 9.169], [4.206, 7.816, 10.684], [0.381, 2.255, 11.928], [0.688, 8.943, 10.053], [4.459, 1.349, 6.716], [0.359, 7.499, 12.263], [0.972, 0.906, 5.44], [2.801, 6.573, 12.458], [0.024, 10.211, 6.018], [0.957, 4.777, 12.113], [4.045, 9.175, 6.487], [3.846, 1.892, 12.092], [6.815, 3.069, 7.496], [0.403, 8.743, 5.497], [2.076, 5.134, 7.857], [9.358, 0.05, 8.708], [3.682, 5.298, 8.078], [0.218, 3.483, 5.303], [10.279, 6.094, 5.614], [7.656, 1.917, 5.377], [3.608, 7.983, 12.192], [6.865, 1.734, 14.954], [7.997, 7.882, 11.5], [5.054, 2.742, 12.746], [0.621, 7.326, 6.237], [4.406, 5.449, 9.537], [3.002, 1.169, 13.24], [5.529, 0.323, 10.03], [6.543, 9.814, 10.743], [2.228, 7.192, 6.026], [7.147, 5.758, 15.202], [4.264, 2.882, 6.187], [7.805, 0.562, 6.242], [8.265, 0.832, 7.787], [0.816, 8.957, 11.682], [6.266, 1.741, 9.689], [5.919, 6.019, 11.689], [6.435, 10.212, 6.237], [4.238, 3.925, 7.445], [1.359, 6.299, 11.773], [4.31, 6.599, 7.325], [1.39, 6.479, 10.129], [3.308, 7.849, 7.035], [1.317, 3.4, 11.321], [1.168, 7.728, 9.098], [9.661, 1.047, 9.93], [7.058, 3.302, 5.925], [7.433, 8.538, 10.168], [2.401, 4.549, 16.088], [5.545, 3.432, 5.308], [0.199, 7.421, 7.821], [8.46, 1.437, 12.365], [8.82, 7.034, 19.812], [6.451, 4.323, 19.095], [3.694, 3.859, 21.898], [-0.188, 3.862, 23.373], [8.064, 5.492, 18.686], [9.733, 8.797, 19.336], [5.11, 5.614, 21.416], [2.58, 5.609, 21.61], [2.254, 0.358, 23.421], [10.099, 5.614, 17.7], [6.358, 2.108, 22.999], [4.681, 5.67, 19.159], [7.831, 5.61, 21.611], [6.359, 9.108, 22.999], [1.868, 1.996, 15.693], [-0.014, 10.48, 14.658], [4.431, 4.758, 17.249], [7.503, 7.358, 23.423], [5.063, 3.862, 23.371], [5.107, 2.112, 21.413], [5.522, 2.557, 19.246], [1.109, 9.107, 23.0], [2.862, 2.982, 11.356], [1.296, 3.608, 19.168], [1.109, 5.608, 23.001], [3.696, 7.359, 21.9], [2.581, 5.784, 18.212], [1.865, 9.11, 15.921], [1.109, 2.108, 22.999], [-0.187, 0.362, 23.372], [4.832, 1.647, 17.528], [8.946, 3.859, 21.899], [8.945, 7.361, 21.899], [-0.188, 7.364, 23.375], [-0.142, 2.113, 21.415], [9.197, 4.258, 19.729], [9.585, 0.384, 19.816], [-0.15, 8.921, 16.007], [0.663, 5.494, 19.438], [2.581, 9.108, 21.611], [7.016, 1.382, 19.309], [2.134, 0.322, 14.839], [7.504, 0.358, 23.421], [-0.199, 1.786, 17.842], [6.806, 7.703, 13.122], [3.991, 3.854, 19.841], [2.254, 7.356, 23.423], [2.58, 2.111, 21.61], [0.915, 7.537, 19.409], [7.83, 9.11, 21.611], [8.44, 0.507, 14.299], [2.255, 3.858, 23.424], [7.8, 5.951, 13.699], [8.944, 0.36, 21.898], [0.244, 9.562, 17.835], [8.446, 0.89, 18.072], [-0.216, 6.911, 15.581], [3.694, 0.36, 21.898], [5.062, 0.363, 23.372], [-0.14, 5.614, 21.416], [7.831, 2.11, 21.609], [5.062, 7.362, 23.374], [0.842, 1.721, 19.551], [-0.141, 9.112, 21.415], [6.58, 7.284, 15.428], [7.864, 9.442, 18.646], [6.359, 5.608, 23.0], [5.109, 9.112, 21.416], [3.875, 7.373, 19.795], [2.38, 0.462, 19.497], [7.505, 3.858, 23.423], [6.862, 8.445, 17.267], [8.882, 7.653, 17.267], [2.613, 8.85, 18.466], [4.291, 3.009, 15.441], [10.387, 10.192, 12.08], [7.633, 9.347, 13.77], [3.067, 5.042, 17.148], [7.806, 2.482, 15.662], [5.266, 9.73, 17.319], [0.242, 3.493, 16.362], [9.488, 6.486, 16.631], [4.837, 8.257, 13.167], [7.804, 2.615, 17.01], [4.05, 0.466, 15.681], [8.956, 2.711, 14.902], [2.379, 9.114, 12.182], [8.275, 5.488, 16.375], [8.412, 10.204, 16.264], [6.337, 6.831, 18.321], [4.744, 0.419, 16.849], [7.019, 3.912, 12.568]]}, "run_times": ["melt and quench of 2 cells with the learned potential PET-MAD, 64 runs (164 atoms): 2,577 to 6,967 s each on 4 vCPUs (AMD EPYC, Intel Xeon).", "r²SCAN relaxation, 128 runs (164 atoms): 108 to 1,309 s each on 16 vCPUs (AMD EPYC, Intel Xeon).", "HSE06 single point, 4 runs (164 atoms): 462 to 639 s each on 16 vCPUs (AMD EPYC)."]}